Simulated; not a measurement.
{"material": "amorphous SiO₂/largely crystalline HfO₂ with an oxide layer of 50% P and 50% V, at 10.9×10¹⁴ cations/cm²", "family": "thinner and thicker dipole layers between amorphous silica and largely crystalline hafnia", "design": {"dopant": "P", "codopant": "V", "share": 50, "cations": 12}, "added_cations_1e14_per_cm2": {"P": 5.44, "V": 5.44}, "method": "Learned potentials made this structure. NEP89 quenched the two films, and PET-MAD relaxed them, and then, with every mass set to 25 u, melted the middle of the stack at 5000 K, held it at 3200 K for 4.5 ps, cooled it to 1400 K in 9 ps and then to 100 K, and relaxed it. r²SCAN at 500 eV (PAW, Γ point, dipole correction) then relaxed it for up to 12 steps, towards 0.12 eV/Å. Atoms tagged 0 stayed where the potentials put them, and those tagged 2 moved as one body. The undoped stacks' and crystalline oxides' values were calculated beforehand in the DFT code, with the same PAW files. A threshold shift is the vacuum step of a blank, which is the same stack with a layer of HfO₂, less this stack's. In trials with P alone, at eight cations a cell, no chain of bonds joined the silica to the hafnia in 3 of 16 cells. The shift of such a cell is that of two separate faces with the oxide between them, and not of a bonded gate stack. The blank's layer has as many cations as this one. What HSE06 adds to the blank is taken from a blank with eight. No cell was tested for whether bonds still join the silica to the hafnia.", "check_against_measurements": "At this dose the method failed its check. With La, Al and Y, mean shifts from the blank were 0.37 V off, where predicting no shift gives 0.29, though the three came out in the measured order. From the stack with no layer, which wasn't the check's zero, they were 0.20 V off. The measured values were interpolated or scaled from other doses, and the other elements and quantities are unchecked at this one. No measured shift was compared for P. No measured shift was compared for V.", "limits": "There is no silicon channel, gate metal or fixed charge, and the layer was put at the interface by hand. The potentials have no explicit long-range electrostatics. PET-MAD's energies favour large dipoles more than r²SCAN's do, so it probably exaggerates differences between layers. The slab's free faces can set its gap. The melt's height is fixed by an assumed volume for each oxide, which the added thickness mostly repeats.", "note": "This is one small glass. Its step scatters from glass to glass by 0.6 to 1.2 V, depending on the layer, so only the mean of many is a prediction. A state's shares are as the DFT code divides it among the atoms, and another division would give other shares.", "zero_of_the_shifts": "The blank only adds HfO₂ to HfO₂, which should shift nothing, yet its vacuum step lies 0.41 ± 0.05 V from that of the stack with no layer, for an unknown cause. So the zero of these shifts is unsure by about that much, and those from the blank were mostly more negative than the measured ones.", "r2SCAN": {"vacuum_step_hafnia_less_silica_eV": -0.662, "slab_gap_eV": 1.262, "highest_filled_state_shares": {"O": 0.96, "Si": 0.0, "Hf": 0.04, "V": 0.0, "P": 0.0}, "lowest_empty_state_shares": {"O": 0.26, "Si": 0.0, "Hf": 0.0, "V": 0.73, "P": 0.01}, "threshold_shift_V": -1.589, "largest_force_left_eV_per_angstrom": 0.471, "dopants": {"P": {"effective_coordination_number": 3.92, "oxygen_bond_angstrom": 1.537, "share_of_its_oxygens_on_Si": 0.08, "share_of_its_oxygens_on_Hf": 0.75}, "V": {"effective_coordination_number": 3.61, "oxygen_bond_angstrom": 1.712, "share_of_its_oxygens_on_Si": 0.05, "share_of_its_oxygens_on_Hf": 0.43}}, "Si_O_Si_bridges": 47, "oxygens_on_one_Si": 3, "O_O_bonds": 0}, "structure_from_the_learned_potentials": {"cell_angstrom": [10.5, 10.5, 32.0], "elements": "O O O O O Si Si Si Si O Si Si O O O O O O O O Si Si O O Si Si O O O O Si O O Si Si O O Si O O Si Si Si Si O Si O O O O O O Si Si O O O Si O O O O O Si O O O O O Si O O Hf O Hf Hf Hf Hf O O O O O O O O O O O Hf O O O O O O O O O O O O O O Hf Hf Hf O O O O O Hf Hf Hf O O O O O Hf Hf Hf Hf Hf Hf O Hf O Hf Hf O O O O O Hf Hf O O Hf O O O O O O O O O O O V P O P V O O O O O O O O O O P O O O P V O P V O O O O O O V P O V", "tags": "011010011110010011100101011000111100001111111011100001110000000000111001221111211121211221222121121212211212212121211212122122221122111121222112111111111111111111111111111111111111111111", "positions_angstrom": [[1.5, 6.109, 8.68], [10.243, 2.216, 11.744], [0.271, 10.1, 11.826], [9.453, 1.032, 5.353], [10.25, 7.606, 12.254], [4.208, 8.184, 6.358], [9.647, 2.476, 6.148], [9.335, 6.423, 11.659], [0.814, 8.572, 11.494], [3.817, 9.372, 10.573], [7.616, 4.05, 9.628], [3.072, 6.487, 8.547], [7.533, 4.379, 8.049], [9.806, 4.953, 12.207], [8.498, 3.562, 5.734], [2.8, 2.696, 7.672], [2.43, 1.677, 10.088], [1.364, 3.924, 10.9], [6.663, 5.186, 10.349], [9.347, 2.106, 7.711], [7.524, 4.675, 6.463], [10.264, 3.752, 11.208], [7.769, 8.031, 7.792], [3.992, 3.454, 11.377], [6.704, 9.218, 7.822], [0.226, 7.057, 9.033], [2.034, 1.269, 18.373], [3.265, 4.152, 5.588], [8.193, 6.123, 6.078], [9.105, 8.671, 5.552], [2.48, 2.805, 11.286], [6.289, 2.574, 12.622], [9.392, 0.534, 9.804], [6.883, 1.593, 11.42], [9.963, 10.041, 5.864], [0.976, 9.902, 5.345], [5.645, 8.907, 6.637], [2.952, 1.328, 8.537], [5.726, 0.55, 11.087], [5.961, 0.291, 13.962], [6.306, 6.146, 11.655], [3.734, 7.866, 11.158], [9.69, 0.737, 11.376], [5.036, 3.644, 12.595], [9.593, 6.441, 10.029], [2.338, 2.895, 6.116], [8.172, 0.795, 11.983], [3.562, 6.7, 10.051], [5.643, 5.105, 12.737], [3.351, 7.867, 7.711], [0.69, 3.065, 5.983], [9.98, 10.101, 7.487], [4.397, 5.188, 6.226], [4.997, 10.231, 9.925], [5.975, 9.144, 9.251], [9.448, 3.636, 19.271], [5.934, 4.643, 6.023], [2.359, 10.478, 5.96], [3.961, 5.355, 7.794], [3.424, 9.337, 5.538], [2.252, 0.192, 7.592], [2.692, 1.472, 5.365], [4.458, 0.77, 8.8], [8.807, 7.499, 6.685], [10.143, 7.243, 7.548], [4.354, 6.725, 5.611], [0.738, 8.374, 9.86], [9.199, 3.884, 9.99], [7.056, 2.584, 10.134], [9.003, 0.622, 8.268], [7.481, 0.161, 7.838], [2.294, 8.028, 11.951], [3.872, 4.872, 26.226], [5.022, 3.121, 26.651], [7.563, 4.51, 18.804], [5.474, 4.377, 21.382], [2.481, 9.41, 22.117], [6.026, 1.527, 18.914], [10.272, 3.13, 26.655], [4.19, 2.667, 21.426], [7.442, 2.069, 15.255], [1.231, 2.95, 22.985], [2.58, 3.128, 26.602], [2.913, 7.329, 15.479], [5.343, 4.872, 24.837], [9.172, 3.166, 22.581], [9.001, 0.498, 21.313], [5.342, 8.374, 24.834], [10.269, 10.13, 26.65], [5.429, 1.272, 22.421], [7.827, 10.128, 26.6], [7.869, 8.378, 24.643], [5.343, 1.375, 24.832], [4.996, 1.355, 16.118], [2.577, 10.125, 26.597], [0.908, 10.268, 22.993], [2.954, 10.031, 16.378], [2.621, 1.38, 24.642], [0.16, 7.109, 16.619], [2.62, 8.379, 24.638], [4.456, 0.249, 18.292], [5.019, 10.124, 26.647], [5.017, 6.622, 26.65], [1.114, 1.656, 20.73], [8.756, 9.74, 19.806], [1.208, 10.13, 25.124], [1.958, 6.048, 16.696], [7.87, 4.876, 24.645], [10.268, 6.627, 26.651], [5.924, 4.582, 17.489], [7.826, 6.631, 26.601], [7.625, 0.262, 18.439], [6.461, 3.124, 25.125], [10.218, 1.47, 22.497], [1.211, 3.131, 25.126], [3.471, 5.138, 21.707], [6.244, 3.302, 19.882], [7.872, 1.38, 24.644], [6.373, 10.018, 23.016], [7.829, 3.128, 26.602], [3.305, 6.624, 20.21], [3.87, 8.373, 26.223], [9.12, 8.377, 26.228], [8.474, 4.944, 22.65], [6.457, 6.624, 25.126], [9.123, 4.877, 26.229], [2.576, 6.629, 26.593], [3.875, 1.374, 26.226], [6.678, 6.505, 23.038], [2.378, 3.429, 21.509], [6.458, 10.126, 25.125], [0.092, 8.379, 24.838], [7.482, 2.608, 17.806], [6.262, 3.243, 22.89], [3.967, 8.036, 21.862], [0.796, 4.473, 17.41], [9.124, 1.379, 26.229], [5.884, 8.189, 22.382], [0.093, 1.383, 24.839], [2.621, 4.874, 24.64], [1.206, 6.628, 25.122], [4.324, 2.734, 18.132], [6.904, 6.589, 18.725], [0.092, 4.878, 24.836], [5.215, 7.378, 11.713], [7.473, 8.548, 13.869], [1.485, 4.306, 19.985], [4.686, 7.861, 19.062], [4.37, 3.084, 14.024], [9.05, 5.69, 17.826], [10.285, 6.261, 19.936], [2.155, 4.355, 14.454], [0.166, 4.714, 18.943], [2.683, 2.979, 14.305], [5.493, 6.483, 20.809], [4.504, 4.26, 17.917], [8.213, 1.268, 16.782], [2.286, 2.318, 12.885], [3.783, 0.219, 22.526], [1.527, 7.41, 21.354], [4.226, 4.913, 19.308], [2.571, 2.011, 15.438], [3.533, 4.76, 16.875], [8.022, 10.122, 15.967], [10.057, 6.239, 22.415], [9.743, 1.555, 16.752], [6.796, 8.484, 20.439], [1.336, 0.606, 19.572], [6.084, 0.748, 20.678], [2.205, 9.994, 20.195], [5.511, 8.536, 15.83], [10.5, 7.088, 21.192], [3.468, 0.938, 17.149], [2.258, 6.668, 18.523], [6.018, 7.378, 19.615], [5.873, 1.699, 14.666], [7.576, 5.004, 20.905], [9.121, 8.226, 18.318], [3.757, 9.253, 13.844], [7.783, 6.682, 12.031], [0.015, 0.015, 19.125], [9.695, 8.361, 21.113], [3.826, 8.763, 15.339], [9.276, 7.141, 17.267], [8.203, 7.308, 16.159], [7.257, 8.682, 15.413]]}, "structure_after_r2SCAN": {"cell_angstrom": [10.5, 10.5, 32.0], "elements": "O O O O O Si Si Si Si O Si Si O O O O O O O O Si Si O O Si Si O O O O Si O O Si Si O O Si O O Si Si Si Si O Si O O O O O O Si Si O O O Si O O O O O Si O O O O O Si O O Hf O Hf Hf Hf Hf O O O O O O O O O O O Hf O O O O O O O O O O O O O O Hf Hf Hf O O O O O Hf Hf Hf O O O O O Hf Hf Hf Hf Hf Hf O Hf O Hf Hf O O O O O Hf Hf O O Hf O O O O O O O O O O O V P O P V O O O O O O O O O O P O O O P V O P V O O O O O O V P O V", "tags": "011010011110010011100101011000111100001111111011100001110000000000111001221111211121211221222121121212211212212121211212122122221122111121222112111111111111111111111111111111111111111111", "positions_angstrom": [[1.5, 6.109, 8.68], [10.242, 2.184, 11.779], [0.217, 10.076, 11.838], [9.453, 1.032, 5.353], [10.151, 7.597, 12.227], [4.208, 8.184, 6.358], [9.647, 2.476, 6.148], [9.362, 6.334, 11.637], [0.723, 8.552, 11.454], [3.781, 9.367, 10.589], [7.611, 3.951, 9.589], [3.072, 6.487, 8.547], [7.533, 4.379, 8.049], [9.913, 4.911, 12.225], [8.498, 3.562, 5.734], [2.8, 2.696, 7.672], [2.378, 1.608, 10.054], [1.353, 3.872, 10.825], [6.604, 5.001, 10.326], [9.347, 2.106, 7.711], [7.524, 4.675, 6.463], [10.273, 3.703, 11.211], [7.769, 8.031, 7.792], [3.977, 3.418, 11.26], [6.704, 9.218, 7.822], [0.219, 7.035, 9.026], [1.956, 0.672, 17.741], [3.265, 4.152, 5.588], [8.193, 6.123, 6.078], [9.105, 8.671, 5.552], [2.472, 2.765, 11.188], [6.3, 2.6, 12.483], [9.409, 0.551, 9.798], [6.871, 1.549, 11.318], [9.963, 10.041, 5.864], [0.976, 9.902, 5.345], [5.645, 8.907, 6.637], [2.952, 1.328, 8.537], [5.695, 0.526, 11.056], [5.706, 0.204, 13.678], [6.308, 6.055, 11.551], [3.743, 7.885, 11.278], [9.67, 0.722, 11.376], [5.024, 3.638, 12.465], [9.623, 6.343, 10.013], [2.338, 2.895, 6.116], [8.14, 0.779, 11.943], [3.483, 6.755, 10.076], [5.543, 5.119, 12.683], [3.351, 7.867, 7.711], [0.69, 3.065, 5.983], [9.98, 10.101, 7.487], [4.397, 5.188, 6.226], [4.958, 10.191, 9.911], [5.957, 9.134, 9.234], [9.491, 3.271, 18.741], [5.934, 4.643, 6.023], [2.359, 10.478, 5.96], [3.961, 5.355, 7.794], [3.424, 9.337, 5.538], [2.252, 0.192, 7.592], [2.692, 1.472, 5.365], [4.458, 0.77, 8.8], [8.807, 7.499, 6.685], [10.143, 7.243, 7.548], [4.354, 6.725, 5.611], [0.608, 8.398, 9.824], [9.167, 3.82, 10.036], [7.066, 2.453, 9.982], [9.003, 0.622, 8.268], [7.481, 0.161, 7.838], [2.163, 7.976, 11.876], [3.742, 4.342, 25.592], [4.892, 2.592, 26.017], [7.591, 4.109, 18.263], [5.456, 3.965, 20.841], [2.453, 8.944, 21.556], [6.036, 1.164, 18.275], [10.142, 2.601, 26.021], [4.18, 2.253, 20.848], [7.592, 1.738, 14.774], [1.16, 2.444, 22.357], [2.45, 2.599, 25.968], [3.112, 7.08, 15.178], [5.212, 4.343, 24.203], [9.12, 2.648, 21.971], [8.922, 0.021, 20.69], [5.211, 7.844, 24.201], [10.138, 9.6, 26.016], [5.416, 0.791, 21.763], [7.696, 9.599, 25.966], [7.738, 7.848, 24.009], [5.213, 0.846, 24.198], [5.264, 1.227, 15.975], [2.447, 9.596, 25.964], [0.822, 9.75, 22.359], [3.271, 9.871, 15.49], [2.491, 0.851, 24.009], [0.183, 6.692, 16.018], [2.489, 7.85, 24.004], [4.399, -0.187, 17.784], [4.889, 9.595, 26.014], [4.886, 6.093, 26.016], [1.081, 1.157, 20.097], [8.667, 9.258, 19.208], [1.077, 9.601, 24.491], [1.954, 5.632, 16.105], [7.74, 4.347, 24.011], [10.138, 6.097, 26.017], [5.902, 3.966, 16.95], [7.695, 6.101, 25.967], [7.633, -0.129, 17.835], [6.33, 2.595, 24.491], [10.181, 0.959, 21.857], [1.08, 2.601, 24.493], [3.449, 4.71, 21.155], [6.246, 2.885, 19.321], [7.742, 0.85, 24.01], [6.266, 9.508, 22.373], [7.699, 2.598, 25.968], [3.254, 6.185, 19.639], [3.74, 7.844, 25.589], [8.99, 7.848, 25.594], [8.452, 4.416, 22.076], [6.326, 6.095, 24.492], [8.993, 4.347, 25.595], [2.446, 6.1, 25.96], [3.745, 0.845, 25.592], [6.534, 5.908, 22.404], [2.375, 2.993, 20.962], [6.328, 9.596, 24.491], [-0.039, 7.85, 24.204], [7.63, 2.217, 17.316], [6.246, 2.748, 22.277], [3.936, 7.588, 21.277], [0.812, 4.05, 16.826], [8.994, 0.85, 25.596], [5.856, 7.661, 21.756], [-0.037, 0.854, 24.205], [2.491, 4.345, 24.007], [1.075, 6.099, 24.488], [4.106, 2.331, 17.76], [6.818, 6.132, 18.072], [-0.039, 4.349, 24.202], [5.353, 7.326, 11.425], [7.406, 8.519, 13.314], [1.521, 3.887, 19.426], [4.622, 7.422, 18.447], [4.356, 3.037, 13.878], [9.006, 5.262, 17.139], [10.245, 5.843, 19.31], [2.1, 4.23, 14.26], [0.224, 4.315, 18.372], [2.722, 2.87, 14.14], [5.48, 6.077, 20.199], [4.466, 3.817, 17.424], [8.362, 0.92, 16.287], [2.3, 2.217, 12.758], [3.705, -0.179, 21.846], [1.468, 6.947, 20.77], [4.258, 4.528, 18.783], [2.636, 1.897, 15.262], [3.563, 4.393, 16.373], [8.224, 9.786, 15.434], [10.02, 5.747, 21.802], [9.892, 1.222, 16.288], [6.774, 8.047, 19.773], [1.276, 0.061, 18.99], [6.036, 0.302, 20.004], [2.153, 9.46, 19.605], [5.662, 8.258, 15.408], [10.445, 6.632, 20.599], [3.482, 0.618, 16.69], [2.182, 6.187, 17.98], [5.963, 6.944, 18.976], [5.932, 1.578, 14.421], [7.582, 4.588, 20.32], [9.039, 7.783, 17.65], [4.131, 8.442, 13.091], [7.804, 6.432, 11.996], [-0.041, -0.52, 18.535], [9.62, 7.89, 20.527], [4.053, 8.406, 14.738], [9.266, 6.704, 16.609], [8.292, 6.923, 15.4], [7.385, 8.414, 14.874]]}, "run_times": ["melt and quench of 2 cells with the learned potential PET-MAD, 64 runs (186 atoms): 2,482 to 6,458 s each on 4 vCPUs (AMD EPYC, Intel Xeon).", "r²SCAN relaxation, 127 runs (186 atoms): 178 to 1,046 s each on 16 vCPUs (AMD EPYC, Intel Xeon).", "HSE06 single point, 4 runs (186 atoms): 775 to 1,343 s each on 16 vCPUs (AMD EPYC, Intel Xeon)."]}